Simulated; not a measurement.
{"formula": "Er2Ge2O7", "space_group": "P4_12_12", "property": "electric field gradients and quadrupole couplings", "method": {"name": "r²SCAN", "program": "our DFT code", "known_error": "In our tests on 74 crystals, 83 quadrupole couplings of various elements lay typically 10% from the measured ones, and within 25% four times in five, though small ones can be far off."}, "notes": ["The gradients are for atoms at rest. Vzz is the tensor's principal value of largest size. A coupling is the size of eQVzz/h, for the isotope's tabulated quadrupole moment Q (Stone, IAEA, INDC(NDS)-0833, 2021). A site's number counts its element's sites in the structure's order.", "Any hyperfine field from the 4f moments of Er is left out.", "The remaining notes are on the crystal's structure and ground state.", "A real form can lie above another if it is made at high pressure or temperature. DFT can also misrank two forms, as r²SCAN puts rutile above anatase, and hcp Co above bcc.", "Er is calculated as trivalent, with its 4f electrons held in the core, so their moment and levels are left out. Its PAW file is pslibrary's, regenerated with an added f projector that was set by agreement with VASP.", "The gap in r²SCAN is usually too narrow, but the 4f levels that are left out, above all Pr's and Tb's, can really lie inside a wide gap, and make the real one narrower still."], "caution": "Some of these results are doubtful; see the notes after them.", "values": {"sites": {"Er": {"Vzz_1e21_V_per_m2": null}, "Ge": {"Vzz_1e21_V_per_m2": -8.33, "asymmetry": 0.48, "isotope": "73Ge", "quadrupole_coupling_size_MHz": 39.5, "highest_NQR_line_MHz": 6.46}, "O1": {"Vzz_1e21_V_per_m2": 11.9, "asymmetry": 0.32, "Vzz_axis": "at 23° to its shortest bond (to Ge)", "isotope": "17O", "quadrupole_coupling_size_MHz": 7.37, "highest_NQR_line_MHz": 2.17}, "O2": {"Vzz_1e21_V_per_m2": 9.04, "asymmetry": 0.17, "Vzz_axis": "at right angles to c (towards a neighbouring Ge)", "isotope": "17O", "quadrupole_coupling_size_MHz": 5.59, "highest_NQR_line_MHz": 1.67}, "O3": {"Vzz_1e21_V_per_m2": 7.75, "asymmetry": 0.04, "Vzz_axis": "towards a neighbouring Ge", "isotope": "17O", "quadrupole_coupling_size_MHz": 4.8, "highest_NQR_line_MHz": 1.44}, "O4": {"Vzz_1e21_V_per_m2": 9.64, "asymmetry": 0.15, "Vzz_axis": "towards a neighbouring Ge", "isotope": "17O", "quadrupole_coupling_size_MHz": 5.97, "highest_NQR_line_MHz": 1.78}}}, "structure": {"cell": {"a": 6.754, "c": 12.304}, "sites": [["Er", "8b", 0.1265, 0.3546, 0.1145], ["Ge", "8b", 0.1005, 0.151, 0.6315], ["O", "4a", 0.8041, 0.8041, 0], ["O", "8b", 0.0342, 0.0778, 0.872], ["O", "8b", 0.0645, 0.6623, 0.179], ["O", "8b", 0.1432, 0.3192, 0.2942]], "relaxed_in": "r²SCAN", "starting_structure": "a measured one from the Crystallography Open Database"}, "ground_state": {"method": "r²SCAN", "program": "our DFT code", "energy_above_hull_meV_per_atom": 16, "magnetic_order_without_4f_moments": "none"}, "notes_on_the_results": {"notes": ["In 10²¹ V/m², Vzz comes out as +14.3 (asymmetry 0.86) at Er. That isn't given as a value, since the 4f electrons are frozen as a round shell, which leaves out their own gradient.", "By Löwdin's projections, O1's p orbital along the axis of Vzz holds 1.49 electrons, and the two across it 1.80 each on average; O2's p orbital along the axis of Vzz holds 1.54 electrons, and the two across it 1.76 each on average; O4's p orbital along the axis of Vzz holds 1.53 electrons, and the two across it 1.76 each on average. These counts move charge from anions to cations, so they compare only between sites with like neighbours, and to about 0.03 electron. In our tests such counts followed large changes of a gradient, but not always those of about 10%.", "Where the asymmetry is near 1, Vzz's sign and axis say little.", "The remaining notes are on the crystal's structure and ground state.", "The crystal lies 16 meV per atom above another structure of this formula, one built by analogy with a form of Ho₂Ge₂O₇, in space group Fd-3m."]}, "run_times": {"this_property": ["Our DFT code, r²SCAN single point with electric field gradients (44 atoms, 64 k-points): 36 s on 16 vCPUs (AMD EPYC).", "Our DFT code, r²SCAN single point (44 atoms, 64 k-points): 41 s on 16 vCPUs (AMD EPYC).", "Together these used 21 vCPU-minutes."]}}